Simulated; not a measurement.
{"formula": "C9H7NO4", "space_group": "P2_1", "property": "refractive index and optical absorption", "method": {"name": "r²SCAN+rVV10 by independent particles, moved to HSE06's gap, without excitons, local fields, phonons or spin–orbit coupling", "program": "dft", "known_error": "In our tests on three crystals of molecules or rare-gas atoms the refractive index was 6 to 9% too high, partly because their relaxed cells are denser than the measured ones."}, "notes": ["Local fields, which are strong in a molecule or a molecular ion, would lower the index most along its bonds, and can halve the birefringence, though they hardly changed a carbonate's.", "The onsets rest on HSE06's gap, which is too narrow in such crystals, and leave out excitons, which lower a real edge and so take back much of that error, or reverse it. In our two tests, that gap lay 0.3 and 0.4 eV above the measured edge of absorption.", "The remaining notes are on the crystal's structure and ground state.", "In a crystal of molecules, the gap in r²SCAN+rVV10 was typically 35 to 45% narrower than by G₀W₀ in our tests."], "structure": {"cell": {"a": 3.594, "b": 6.957, "c": 15.847, "beta": 98.82}, "sites": [["C", "2a", 0.0332, 0, 0.2844], ["C", "2a", 0.0502, 0.1259, 0.1431], ["C", "2a", 0.1137, 0.148, 0.2314], ["C", "2a", 0.0926, 0.4537, 0.8919], ["C", "2a", 0.1123, 0.3242, 0.7486], ["C", "2a", 0.1725, 0.3069, 0.8382], ["C", "2a", 0.1729, 0.1678, 0.6911], ["C", "2a", 0.2727, 0.1953, 0.6138], ["C", "2a", 0.3519, 0.0371, 0.5589], ["H", "2a", 0.097, 0.0174, 0.3531], ["H", "2a", 0.1145, 0.2411, 0.1018], ["H", "2a", 0.142, 0.022, 0.7128], ["H", "2a", 0.2357, 0.28, 0.2595], ["H", "2a", 0.1509, 0.4336, 0.9602], ["H", "2a", 0.3244, 0.3367, 0.5895], ["H", "2a", 0.3883, 0.7627, 0.5489], ["O", "2a", 0.2829, 0.0988, 0.9525], ["O", "2a", 0.2961, 0.8625, 0.5867], ["O", "2a", 0.4754, 0.5283, 0.1604], ["O", "2a", 0.4743, 0.065, 0.491], ["N", "2a", 0.3361, 0.1327, 0.8794]], "relaxed_in": "r²SCAN+rVV10", "starting_structure": "a measured one from the Crystallography Open Database"}, "values": {"refractive_index_at_long_wavelengths": 1.89, "electronic_permittivity": 3.57, "refractive_index_at_589_nm": 1.99, "refractive_index_at_589_nm_by_polarisation": {"at 19° from a": 1.65, "along b": 2.01, "at 11° from c": 2.27}, "birefringence_at_long_wavelengths": 0.518, "birefringence_at_589_nm": 0.625, "abbe_number": 9.9, "onset_of_direct_absorption_at_1_per_μm_eV": 3.32, "onset_above_band_gap_eV": 0.01, "onset_of_direct_absorption_at_10_per_μm_eV": 3.34, "direct_absorption_at_589_nm_per_μm": 0, "efficiency_of_an_ideal_solar_cell_0.5_μm_thick_by_direct_absorption_percent": 2.2}, "ground_state": {"method": "r²SCAN+rVV10", "program": "dft", "energy_above_hull_meV_per_atom": 378, "magnetic_order": "none"}, "notes_on_the_results": {"notes": ["Every transition is moved up by 0.77 eV, which makes the least direct gap 3.32 eV, as in HSE06. That is also its band gap, to within 0.02 eV.", "The transition across r²SCAN+rVV10's least direct gap, at Γ, is weak: its Kane energy 2|p|²/m is 0.06 eV, as a mean over polarisations. The first transition at that point whose mean Kane energy is 1 eV or more lies 0.76 eV higher. But absorption is strong just above that gap, so the transition across the least direct gap doesn't describe the edge.", "The polarisations' onsets lie close together: their spread, from where one reaches 1 per μm to where all do, is 0.05 eV.", "Up to 10 eV, the mean ε₂, smoothed by 0.1 eV, has 8 peaks, of which the lowest in energy and the most prominent are 2.2 at 3.5 eV, 4.4 at 4.0 eV, 3.2 at 5.4 eV and 3.3 at 6.1 eV.", "The remaining notes are on the crystal's structure and ground state.", "Its volume ends 6% smaller than in the measured structure from which it began. The calculation leaves out thermal and zero-point expansion."]}, "run_times": {"this_property": ["HSE06 single point with band energies (42 atoms, 30 k-points, bands at 6 k-points): 36 s on 16 vCPUs (AMD EPYC).", "r²SCAN+rVV10 single point with independent-particle optics (42 atoms, 48 k-points, 12-point k-mesh for the optics, 170 bands, k·p interpolation between the k-points): 28 s on 16 vCPUs (AMD EPYC).", "r²SCAN+rVV10 single point with independent-particle optics (42 atoms, 48 k-points, 1 k-point for the optics, 58 empty bands): 24 s on 16 vCPUs (AMD EPYC).", "Together these used 23 vCPU-minutes."]}}